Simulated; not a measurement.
{"material": "Pd3B", "space_group": "Pnma (62)", "method": "Plane-wave PAW DFT in our DFT code, on a perfect, fully ordered crystal, which may really be disordered, or stable only at another pressure or temperature. The main method, r²SCAN, relaxed it at 0 K within its space group, and searched its primitive cell for a lower electronic or magnetic state. Its Fermi surface is in r²SCAN, PBEsol, LAK (the meta-GGA of Lebeda, Aschebrock and Kümmel), HSE06 and r²SCAN with spin–orbit coupling, all from that structure and any moments, with no further search. Spin–orbit coupling is left out unless it's named. The interpolated bands were cut into sheets at a row of energies, for a thermal mean at 295 K, and Chambers's formula was summed over the electrons' semiclassical orbits on them, without magnetic breakdown. Except in any section on phonons, the scattering isn't calculated. Every state is assumed to have either the same mean free path λ or the same relaxation time, whose size then cancels from the weak-field Hall coefficient. In r²SCAN, PBEsol, LAK, HSE06 and r²SCAN with spin–orbit coupling the sheets are the program's coarser ones, since the run with the usual ones failed. The Hall tensors for assumed scattering in r²SCAN, PBEsol, LAK, HSE06 and r²SCAN with spin–orbit coupling, at 295 K, and any bands' parts of them, come instead from further runs, in which our own code summed the weak-field limit of Chambers's formula over the sheets' triangles, with no orbits. Those sheets were cut at the usual accuracy, though in r²SCAN, PBEsol, LAK and r²SCAN with spin–orbit coupling without the program's optional refinement.", "definitions": "The Hall tensor R is that of E = (R B) × J, and is negative for electrons. Its mean is a third of its trace. The Hall density is 1/|eR|, from that mean, and counts the carriers only for a single round pocket. ρλ is the resistivity times an equal path, and its mean is that of the mean conductivity. The Hall mobility is the size of the mean R over the mean resistivity, so in an anisotropic metal it mixes directions. It's left out where the anisotropy is extreme, or puts it above the mobility for every choice of axes. The ballistic conductance is per area of the named plane. x lies along a, y in the plane of a and b, and z at right angles to both.", "tests": "Our tests, as shares of a Hall tensor's largest component (or of 0.5e-10 m³/C, if that is more), for assumed scattering: in the main method, finer meshes and sheets moved about 4,000 metals' tensors at 0 K by a median 0.3%, about one in 100 by over 10%, and the worst by 56%. Our own sum over the triangles stands in for the orbits where the usual sheets failed, where ρλ differs over tenfold between directions, or where the tensors at 0 and 295 K lie very far apart. In PBEsol, VASP with BoltzTraP2 repeated 131 cells of up to 8 atoms within a median 2.5% for equal paths and 5% for equal times, though a tenth were over about 20% off, and the worst 73%. The finer settings moved the mean transverse magnetoresistance at 100 T nm by a median 0.3% of itself and up to 20%, where it's over 0.001%. HSE06's k-mesh is twice as coarse as the others', and neither it nor the phonons' meshes were tested.", "lab_check": "Our Hall coefficients missed their lab check, which was fixed beforehand for equal paths. In 15 nonmagnetic compounds at room temperature, two of them silicides and none an aluminide, the main method's differed from the measured ones by a median 59%, with one sign wrong, and 5 of 14 elements' signs were wrong too. For equal times the compounds' differed by 57%, with no sign wrong. With the phonons' own scattering they differed by 39%, with no sign wrong, in the 14 that gave a value. Most of the measurements are of films or were read off figures, and three doubtful ones were left out. Other studies of three of our worst misses, which we looked for only afterwards, differ from those used by up to tenfold and lie nearer to ours, so these figures may overstate our errors up to twofold.", "series": ["The B–Pd system: Hall coefficients", "Crystals in Pnma with 4+8 Pd and 4 X in the primitive cell: Hall coefficients"], "doubts": ["Some of these results are doubtful; see the notes after them."], "with_the_phonons'_scattering": "Its phonons weren't calculated, so its stability is unchecked too.", "Hall_coefficient_at_295_K_for_assumed_scattering_1e-10_m3_C": {"r²SCAN": {"equal_mean_free_paths": {"field along a": 0.657, "field along b": 1.09, "field along c": -5.17, "mean": -1.14}, "equal_relaxation_times": {"field along a": 0.652, "field along b": 0.608, "field along c": -4.61, "mean": -1.12}}, "PBEsol": {"equal_mean_free_paths": {"field along a": 0.657, "field along b": 1.51, "field along c": -5.58, "mean": -1.14}, "equal_relaxation_times": {"field along a": 0.861, "field along b": 0.796, "field along c": -4.67, "mean": -1.0}}, "LAK": {"equal_mean_free_paths": {"field along a": 0.262, "field along b": 0.813, "field along c": -4.82, "mean": -1.25}, "equal_relaxation_times": {"field along a": 0.384, "field along b": 0.547, "field along c": -4.49, "mean": -1.19}}, "HSE06": {"equal_mean_free_paths": {"field along a": 0.499, "field along b": 1.06, "field along c": -4.82, "mean": -1.08}, "equal_relaxation_times": {"field along a": 0.569, "field along b": 0.617, "field along c": -4.57, "mean": -1.13}}, "r²SCAN with spin–orbit coupling": {"equal_mean_free_paths": {"field along a": 0.578, "field along b": 0.983, "field along c": -5.28, "mean": -1.24}, "equal_relaxation_times": {"field along a": 0.64, "field along b": 0.625, "field along c": -4.7, "mean": -1.15}}}, "its_mean_for_equal_paths": {"sign": "All 5 methods with a value have it negative, though they share that assumption.", "range_across_methods_1e-10_m3_C": 0.17, "as_percent_of_their_mean_size": 15.0}, "from_that_mean": {"r²SCAN": {"sign": "as of electrons", "Hall_density_1e22_per_cm3": 5.46, "Hall_density_per_atom": 0.695, "Hall_mobility_for_each_nm_of_path_cm2_V_s": 0.873}, "PBEsol": {"sign": "as of electrons", "Hall_density_1e22_per_cm3": 5.49, "Hall_density_per_atom": 0.698, "Hall_mobility_for_each_nm_of_path_cm2_V_s": 0.863}, "LAK": {"sign": "as of electrons", "Hall_density_1e22_per_cm3": 5.0, "Hall_density_per_atom": 0.636, "Hall_mobility_for_each_nm_of_path_cm2_V_s": 0.958}, "HSE06": {"sign": "as of electrons", "Hall_density_1e22_per_cm3": 5.75, "Hall_density_per_atom": 0.732, "Hall_mobility_for_each_nm_of_path_cm2_V_s": 0.829}, "r²SCAN with spin–orbit coupling": {"sign": "as of electrons", "Hall_density_1e22_per_cm3": 5.03, "Hall_density_per_atom": 0.64, "Hall_mobility_for_each_nm_of_path_cm2_V_s": 0.921}}, "by_band_in_r²SCAN_for_equal_paths": {"about": "The bands near the Fermi level, upwards in energy, but for those with next to no part. Two that a screw axis sticks together on a face of the zone count as one.", "bands": [{"percent_of_the_conductivity": 45.5, "part_of_the_mean_Hall_coefficient_1e-10_m3_C": 1.86}, {"percent_of_the_conductivity": 54.5, "part_of_the_mean_Hall_coefficient_1e-10_m3_C": -3.0}]}, "magnetoresistance": {"about": "The rise of the resistivity in a field, in % and to no finer than 0.001, for equal paths. It depends only on the field times the path. A mean is over fields and currents along x, y and z. These values have no lab check.", "transverse_mean": {"r²SCAN": {"100 T nm": 2.7, "1000 T nm": 45.0}, "PBEsol": {"100 T nm": 2.6, "1000 T nm": 46.0}, "LAK": {"100 T nm": 2.7, "1000 T nm": 46.0}, "HSE06": {"100 T nm": 2.5, "1000 T nm": 44.0}, "r²SCAN with spin–orbit coupling": {"100 T nm": 3.2, "1000 T nm": 58.0}}, "longitudinal_mean": {"r²SCAN": {"100 T nm": 1.4, "1000 T nm": 25.0}, "PBEsol": {"100 T nm": 1.4, "1000 T nm": 25.0}, "LAK": {"100 T nm": 1.4, "1000 T nm": 26.0}, "HSE06": {"100 T nm": 1.3, "1000 T nm": 25.0}, "r²SCAN with spin–orbit coupling": {"100 T nm": 1.2, "1000 T nm": 20.0}}, "in_r²SCAN_at_100_T_nm": {"field along x": {"current along x": 1.8, "current along y": 2.8, "current along z": 1.9}, "field along y": {"current along x": 3.4, "current along y": 1.3, "current along z": 1.9}, "field along z": {"current along x": 3.6, "current along y": 2.4, "current along z": 1.0}}}, "Fermi_surface": {"r²SCAN": {"rho_lambda_1e-16_ohm_m2": {"along a": 18.7, "along b": 11.4, "along c": 11.3, "mean": 13.1}, "mean_speed_1e5_m_s": 5.49, "ballistic_conductance_1e15_S_m2": {"(001)": 0.613, "(100)": 0.451, "(010)": 0.607, "(110)": 0.526, "(101)": 0.56, "(011)": 0.63, "(111)": 0.572}}, "PBEsol": {"rho_lambda_1e-16_ohm_m2": {"along a": 19.4, "along b": 11.3, "along c": 11.3, "mean": 13.2}, "mean_speed_1e5_m_s": 5.1, "ballistic_conductance_1e15_S_m2": {"(001)": 0.61, "(100)": 0.438, "(010)": 0.608, "(110)": 0.52, "(101)": 0.556, "(011)": 0.629, "(111)": 0.569}}, "LAK": {"rho_lambda_1e-16_ohm_m2": {"along a": 18.2, "along b": 11.4, "along c": 11.5, "mean": 13.0}, "mean_speed_1e5_m_s": 5.63, "ballistic_conductance_1e15_S_m2": {"(001)": 0.611, "(100)": 0.461, "(010)": 0.615, "(110)": 0.532, "(101)": 0.559, "(011)": 0.629, "(111)": 0.573}}, "HSE06": {"rho_lambda_1e-16_ohm_m2": {"along a": 18.3, "along b": 11.5, "along c": 11.4, "mean": 13.1}, "mean_speed_1e5_m_s": 6.77, "ballistic_conductance_1e15_S_m2": {"(001)": 0.613, "(100)": 0.458, "(010)": 0.606, "(110)": 0.528, "(101)": 0.56, "(011)": 0.63, "(111)": 0.572}}, "r²SCAN with spin–orbit coupling": {"rho_lambda_1e-16_ohm_m2": {"along a": 19.4, "along b": 11.8, "along c": 11.6, "mean": 13.5}, "mean_speed_1e5_m_s": 5.32, "ballistic_conductance_1e15_S_m2": {"(001)": 0.593, "(100)": 0.434, "(010)": 0.587, "(110)": 0.512, "(101)": 0.543, "(011)": 0.614, "(111)": 0.558}}}, "at_0_K": {"Hall_coefficient_1e-10_m3_C": {"r²SCAN": {"equal_mean_free_paths": {"field along a": 0.66, "field along b": 1.63, "field along c": -5.18, "mean": -0.963}, "equal_relaxation_times": {"field along a": 0.713, "field along b": 0.87, "field along c": -4.65, "mean": -1.02}}}, "largest_change_of_a_component_with_finer_meshes_and_sheets_in_r²SCAN": {"equal_mean_free_paths": {"1e-10_m3_C": 0.006, "percent_of_the_largest_component": 0.1}, "equal_relaxation_times": {"1e-10_m3_C": 0.007, "percent_of_the_largest_component": 0.1}}}, "copper_calculated_likewise": {"Hall_coefficient_at_295_K_1e-10_m3_C": {"with_the_phonons'_scattering": {"r²SCAN": -0.399, "PBEsol": -0.389, "RPBE": -0.477}, "equal_mean_free_paths": {"r²SCAN": -0.357, "PBEsol": -0.358, "LAK": -0.35, "HSE06": -0.375}, "equal_relaxation_times": {"r²SCAN": -0.452, "PBEsol": -0.453, "LAK": -0.444, "HSE06": -0.472}}, "transverse_magnetoresistance_at_100_T_nm_percent": {"r²SCAN": 0.027, "PBEsol": 0.027, "LAK": 0.027, "HSE06": 0.028}}, "structure_in_r²SCAN": {"conventional_cell": {"lengths_A": [5.4848, 7.6361, 4.857], "angles_deg": [90.0, 90.0, 90.0]}, "primitive_vectors_A": [[5.4848, 0.0, 0.0], [0.0, 7.6361, 0.0], [0.0, 0.0, 4.857]], "fractional_sites": [["Pd", 0.039, 0.25, 0.159], ["Pd", 0.461, 0.75, 0.659], ["Pd", 0.961, 0.75, 0.841], ["Pd", 0.539, 0.25, 0.341], ["Pd", 0.1792, 0.0719, 0.6758], ["Pd", 0.3208, 0.9281, 0.1758], ["Pd", 0.8208, 0.5719, 0.3242], ["Pd", 0.6792, 0.4281, 0.8242], ["Pd", 0.8208, 0.9281, 0.3242], ["Pd", 0.6792, 0.0719, 0.8242], ["Pd", 0.1792, 0.4281, 0.6758], ["Pd", 0.3208, 0.5719, 0.1758], ["B", 0.3887, 0.25, 0.9343], ["B", 0.1113, 0.75, 0.4343], ["B", 0.6113, 0.75, 0.0657], ["B", 0.8887, 0.25, 0.5657]]}, "notes_on_the_results": {"doubts": ["In HSE06 the program warned of a possible lower state, with a gap or unpaired spins, though true metals can get that warning too. None was searched for.", "In r²SCAN its bands' parts of the mean Hall coefficient for equal paths nearly cancel, so unequal scattering could change even its sign."]}, "run_times": ["r²SCAN relaxation of the crystal, with a search for lower electronic states, in our DFT code (16 atoms): 320 s on 32 vCPUs (AMD EPYC 9755).", "r²SCAN Fermi sheets at 295 K, with their orbits in a magnetic field, in our DFT code, in which at least one calculation stopped for want of memory: 291 s on 16 vCPUs (AMD EPYC 9755).", "r²SCAN Fermi sheets at 295 K, with their orbits in a magnetic field, in our DFT code (16 atoms): 214 s on 16 vCPUs (Intel Xeon).", "r²SCAN Fermi sheets at 0 K, with their orbits in a magnetic field, in our DFT code, 2 runs (16 atoms): 80 to 113 s each on 16 vCPUs (AMD EPYC 9755, AMD EPYC 9R45).", "PBEsol Fermi sheets at 295 K, with their orbits in a magnetic field, in our DFT code, in which at least one calculation stopped for want of memory: 204 s on 16 vCPUs (AMD EPYC 9755).", "PBEsol Fermi sheets at 295 K, with their orbits in a magnetic field, in our DFT code (16 atoms): 79 s on 16 vCPUs (AMD EPYC).", "LAK Fermi sheets at 295 K, with their orbits in a magnetic field, in our DFT code, in which at least one calculation stopped for want of memory: 207 s on 16 vCPUs (Intel Xeon).", "LAK Fermi sheets at 295 K, with their orbits in a magnetic field, in our DFT code (16 atoms): 91 s on 16 vCPUs (AMD EPYC).", "HSE06 Fermi sheets at 295 K, with their orbits in a magnetic field, in our DFT code, in which at least one calculation stopped for want of memory: 253 s on 16 vCPUs (AMD EPYC).", "HSE06 Fermi sheets at 295 K, with their orbits in a magnetic field, in our DFT code (16 atoms): 225 s on 16 vCPUs (Intel Xeon).", "r²SCAN with spin–orbit coupling Fermi sheets at 295 K, with their orbits in a magnetic field, in our DFT code, in which at least one calculation stopped for want of memory: 582 s on 16 vCPUs (AMD EPYC 9R45).", "r²SCAN with spin–orbit coupling Fermi sheets at 295 K, with their orbits in a magnetic field, in our DFT code (16 atoms): 110 s on 16 vCPUs (AMD EPYC 9R45).", "r²SCAN Fermi sheets at 295 K, for the sum over their triangles, in our DFT code (16 atoms): 108 s on 16 vCPUs (Intel Xeon).", "PBEsol Fermi sheets at 295 K, for the sum over their triangles, in our DFT code (16 atoms): 92 s on 16 vCPUs (Intel Xeon).", "LAK Fermi sheets at 295 K, for the sum over their triangles, in our DFT code (16 atoms): 53 s on 16 vCPUs (AMD EPYC).", "HSE06 Fermi sheets at 295 K, for the sum over their triangles, in our DFT code, 2 runs (16 atoms): 306 to 1,200 s each on 16 vCPUs (AMD EPYC, Intel Xeon).", "r²SCAN with spin–orbit coupling Fermi sheets at 295 K, for the sum over their triangles, in our DFT code (16 atoms): 280 s on 16 vCPUs (Intel Xeon)."]}